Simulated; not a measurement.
{"material": "TiAl(101) on Ti-ended Ti₅Si₃(0001) (Mn₅Si₃ structure)", "family": "metal films on silicides and a germanide", "design": {"metal": "TiAl(101)", "substrate": "Ti5Si3(0001):Ti"}, "interface": "TiAl(101) on Ti-ended Ti₅Si₃(0001) (Mn₅Si₃ structure)", "metal_structure": "L1₀", "model": "A clean film on a clean face, at 0 K. It is strained to a common cell with at least six of its atoms to a layer, and never to a smaller one or a multiple of that, even where the two lattices match, so it usually meets the face at many different sites. The work of adhesion is the work to part them, or twice the metal's surface energy if that is less. The contact angle follows from it by the Young–Dupré equation.", "method": "r²SCAN+rVV10 with PAW at 450 eV, in the DFT code. The learned potential PET-MAD searched for the face's reconstruction and the film's placing, and DFT relaxed the lowest that it found, with the ceramic's lower half held and the film's outer layers rigid. There is no dipole correction. Each material's crystal and surface energy, and an insulator's band edges, were calculated once beforehand, and aren't among this design's timed runs.", "check_against_measurements": {"summary": "No measurement of wetting was found for these crystals, so the values are unchecked. On insulating oxides and halides, the same method's changes were 0.73 J/m² off, against 0.84 for predicting none.", "properties": {}}, "warnings": ["This face's ending names its highest atoms, or an ionic crystal's highest cation, which needn't make up its whole outer plane.", "The film is perfectly ordered, and none of its elements is let gather at a face. Its contact angle is only formal."], "work_of_adhesion_J_per_m2": 3.08, "work_to_part_J_per_m2": 3.08, "work_to_part_before_sides_relax_J_per_m2": 3.95, "work_to_part_by_PET_MAD_J_per_m2": 2.67, "given_back_as_sides_relax_J_per_m2": {"film": 0.67, "ceramic": 0.2}, "contact_angle_degrees": 60, "metal_surface_energy_J_per_m2": 2.05, "ceramic_surface_energy_mean_of_both_faces_J_per_m2": 2.35, "first_layer_above_highest_ceramic_atom_angstrom": 1.55, "first_layer_to_nearest_ceramic_atom": {"Al–Ti": {"least_angstrom": 2.39, "mean_angstrom": 2.73, "film_atoms": 7, "film_atoms_near_the_least": 3, "near_means_within_angstrom": 0.35}, "Al–Si": {"least_angstrom": 2.83, "mean_angstrom": 3.26, "film_atoms": 7, "film_atoms_near_the_least": 3, "near_means_within_angstrom": 0.35}, "Ti–Ti": {"least_angstrom": 2.18, "mean_angstrom": 2.71, "film_atoms": 7, "film_atoms_near_the_least": 2, "near_means_within_angstrom": 0.35}, "Ti–Si": {"least_angstrom": 2.74, "mean_angstrom": 3.18, "film_atoms": 7, "film_atoms_near_the_least": 4, "near_means_within_angstrom": 0.35}}, "in_the_top_angstrom_of_a_cell_of_the_bare_face": "2 Ti", "area_angstrom2": 95.7, "film_principal_strains": [0.001, -0.0137], "angle_as_laid_between_film_shortest_in_plane_bond_and_face_shortest_repeat_degrees": 19.1, "k_mesh": [4, 2, 1], "crystals": ["Ti₅Si₃ is indexed in P63/mcm, with a = 7.432 Å, c = 5.100 Å, as DFT relaxed it. It started from the Crystallography Open Database's entry 1541130, which PET-MAD relaxed first.", "TiAl is indexed in P4/mmm, with a = 2.806 Å, c = 4.057 Å, as DFT relaxed it. It started from the Materials Project's entry mp-1953, which PET-MAD relaxed first."], "structure_relaxed_by_PET_MAD": {"cell_angstrom": [[-3.716, 6.436, 0.0], [-11.148, -6.436, 0.0], [0.0, 0.0, 28.689]], "elements": ["Ti", "Ti", "Ti", "Ti", "Ti", "Ti", "Si", "Si", "Si", "Si", "Si", "Si", "Ti", "Ti", "Ti", "Ti", "Ti", "Ti", "Ti", "Ti", "Ti", "Ti", "Si", "Si", "Si", "Si", "Si", "Si", "Ti", "Ti", "Ti", "Ti", "Ti", "Ti", "Ti", "Ti", "Ti", "Ti", "Si", "Si", "Si", "Si", "Si", "Si", "Ti", "Ti", "Ti", "Ti", "Ti", "Ti", "Ti", "Ti", "Ti", "Ti", "Si", "Si", "Si", "Si", "Si", "Si", "Ti", "Ti", "Ti", "Ti", "Ti", "Ti", "Ti", "Ti", "Ti", "Ti", "Ti", "Al", "Al", "Al", "Al", "Al", "Al", "Al", "Ti", "Ti", "Ti", "Ti", "Ti", "Ti", "Ti", "Al", "Al", "Al", "Al", "Al", "Al", "Al", "Ti", "Ti", "Ti", "Ti", "Ti", "Ti", "Ti", "Al", "Al", "Al", "Al", "Al", "Al", "Al", "Ti", "Ti", "Ti", "Ti", "Ti", "Ti", "Ti", "Al", "Al", "Al", "Al", "Al", "Al", "Al"], "positions_angstrom": [[-5.559, 0.001, 5.673], [-12.991, 0.001, 5.673], [-4.653, 4.814, 5.672], [-8.369, -1.622, 5.672], [-12.084, -4.812, 5.672], [-8.368, 1.624, 5.672], [-2.872, 0.001, 5.5], [-10.304, 0.001, 5.5], [-5.994, 2.489, 5.5], [-9.71, -3.947, 5.5], [-13.426, -2.487, 5.503], [-5.994, -2.487, 5.503], [-3.716, 2.146, 6.614], [-11.147, 2.146, 6.614], [-3.714, -2.144, 6.614], [-11.146, -2.144, 6.614], [-1.835, 0.001, 8.087], [-9.267, 0.001, 8.087], [-6.514, 1.591, 8.088], [-10.23, -4.845, 8.088], [-13.945, -1.59, 8.089], [-6.513, -1.59, 8.089], [-4.486, 0.0, 8.052], [-11.918, 0.0, 8.052], [-5.188, 3.886, 8.053], [-8.904, -2.55, 8.053], [-12.62, -3.885, 8.052], [-8.904, 2.551, 8.052], [-3.716, -2.145, 9.327], [-11.148, -2.145, 9.327], [-3.716, 2.145, 9.327], [-7.432, -4.291, 9.327], [-5.565, -0.01, 10.597], [-13.012, 0.006, 10.648], [-4.652, 4.841, 10.682], [-8.342, -1.615, 10.552], [-0.937, 1.618, 10.643], [-8.326, 1.56, 10.534], [-2.924, 0.023, 10.689], [-10.339, -0.016, 10.582], [-5.953, 2.519, 10.632], [-9.707, -3.898, 10.615], [-2.272, 3.919, 10.652], [-5.952, -2.563, 10.618], [-3.714, 2.204, 12.0], [-11.197, 2.075, 11.853], [-3.676, -2.155, 11.921], [-11.175, -2.102, 11.92], [-1.809, -0.02, 13.285], [-9.277, -0.016, 13.158], [-6.55, 1.565, 13.191], [-10.184, -4.806, 13.174], [-2.782, 4.868, 13.279], [-6.488, -1.549, 13.07], [-4.462, 0.02, 13.113], [-11.907, 0.038, 13.432], [-5.236, 3.845, 13.408], [-8.822, -2.489, 13.058], [-1.432, 2.522, 13.262], [-8.944, 2.477, 12.9], [-7.742, 4.111, 14.345], [-10.971, -2.176, 14.377], [-3.649, 2.056, 14.586], [-11.072, 2.315, 14.343], [-10.495, -0.402, 16.219], [-13.126, 0.361, 15.88], [-15.792, 1.408, 15.822], [-17.442, -3.352, 16.226], [-18.55, 2.204, 16.712], [-20.205, -2.373, 16.462], [-22.842, -1.406, 15.562], [-13.54, 3.045, 16.313], [-16.573, 4.066, 16.207], [-15.375, -1.489, 15.915], [-20.556, 0.275, 15.674], [-17.914, -0.451, 16.102], [-19.592, -5.004, 15.586], [-11.082, 2.284, 16.742], [-15.324, 2.839, 18.471], [-14.264, -2.655, 18.625], [-16.899, -1.747, 18.5], [-22.177, 0.128, 18.224], [-19.542, -0.739, 18.511], [-9.92, 0.982, 18.629], [-12.712, 1.846, 18.68], [-13.136, 4.659, 18.491], [-12.119, -0.835, 18.504], [-14.78, 0.071, 18.381], [-20.18, 1.967, 18.683], [-17.327, 0.974, 18.618], [-19.023, -3.565, 18.606], [-21.702, -2.6, 18.681], [-14.784, 4.354, 20.881], [-13.722, -1.163, 20.881], [-16.376, -0.244, 20.881], [-17.969, -4.841, 20.881], [-19.03, 0.676, 20.881], [-20.623, -3.921, 20.881], [-12.129, 3.434, 20.881], [-12.66, 6.192, 20.881], [-11.598, 0.676, 20.881], [-14.253, 1.595, 20.881], [-15.845, -3.002, 20.881], [-16.907, 2.515, 20.881], [-18.5, -2.083, 20.881], [-21.154, -1.163, 20.881], [-10.552, -0.595, 23.189], [-13.206, 0.325, 23.189], [-15.861, 1.244, 23.189], [-17.453, -3.353, 23.189], [-18.515, 2.164, 23.189], [-20.108, -2.434, 23.189], [-22.762, -1.514, 23.189], [-13.737, 3.083, 23.189], [-16.392, 4.002, 23.189], [-15.33, -1.514, 23.189], [-20.638, 0.325, 23.189], [-17.984, -0.595, 23.189], [-19.577, -5.192, 23.189], [-11.083, 2.164, 23.189]]}, "structure_relaxed_by_DFT": {"cell_angstrom": [[-3.716, 6.436, 0.0], [-11.148, -6.436, 0.0], [0.0, 0.0, 28.689]], "elements": ["Ti", "Ti", "Ti", "Ti", "Ti", "Ti", "Si", "Si", "Si", "Si", "Si", "Si", "Ti", "Ti", "Ti", "Ti", "Ti", "Ti", "Ti", "Ti", "Ti", "Ti", "Si", "Si", "Si", "Si", "Si", "Si", "Ti", "Ti", "Ti", "Ti", "Ti", "Ti", "Ti", "Ti", "Ti", "Ti", "Si", "Si", "Si", "Si", "Si", "Si", "Ti", "Ti", "Ti", "Ti", "Ti", "Ti", "Ti", "Ti", "Ti", "Ti", "Si", "Si", "Si", "Si", "Si", "Si", "Ti", "Ti", "Ti", "Ti", "Ti", "Ti", "Ti", "Ti", "Ti", "Ti", "Ti", "Al", "Al", "Al", "Al", "Al", "Al", "Al", "Ti", "Ti", "Ti", "Ti", "Ti", "Ti", "Ti", "Al", "Al", "Al", "Al", "Al", "Al", "Al", "Ti", "Ti", "Ti", "Ti", "Ti", "Ti", "Ti", "Al", "Al", "Al", "Al", "Al", "Al", "Al", "Ti", "Ti", "Ti", "Ti", "Ti", "Ti", "Ti", "Al", "Al", "Al", "Al", "Al", "Al", "Al"], "positions_angstrom": [[-5.559, 0.001, 5.673], [-12.991, 0.001, 5.673], [-4.653, 4.814, 5.672], [-8.369, -1.622, 5.672], [-12.084, -4.812, 5.672], [-8.368, 1.624, 5.672], [-2.872, 0.001, 5.5], [-10.304, 0.001, 5.5], [-5.994, 2.489, 5.5], [-9.71, -3.947, 5.5], [-13.426, -2.487, 5.503], [-5.994, -2.487, 5.503], [-3.716, 2.146, 6.614], [-11.147, 2.146, 6.614], [-3.714, -2.144, 6.614], [-11.146, -2.144, 6.614], [-1.835, 0.001, 8.087], [-9.267, 0.001, 8.087], [-6.514, 1.591, 8.088], [-10.23, -4.845, 8.088], [-13.945, -1.59, 8.089], [-6.513, -1.59, 8.089], [-4.486, 0.0, 8.052], [-11.918, 0.0, 8.052], [-5.188, 3.886, 8.053], [-8.904, -2.55, 8.053], [-12.62, -3.885, 8.052], [-8.904, 2.551, 8.052], [-3.716, -2.145, 9.327], [-11.148, -2.145, 9.327], [-3.716, 2.145, 9.327], [-7.432, -4.291, 9.327], [-5.573, -0.019, 10.56], [-13.013, 0.018, 10.637], [-4.665, 4.83, 10.644], [-8.334, -1.61, 10.538], [-0.94, 1.627, 10.636], [-8.339, 1.575, 10.505], [-2.929, 0.027, 10.685], [-10.334, -0.015, 10.557], [-5.957, 2.504, 10.603], [-9.698, -3.894, 10.62], [-2.274, 3.935, 10.637], [-5.946, -2.566, 10.617], [-3.709, 2.212, 11.965], [-11.176, 2.079, 11.844], [-3.644, -2.177, 11.877], [-11.17, -2.097, 11.898], [-1.815, -0.023, 13.216], [-9.279, -0.011, 13.106], [-6.533, 1.556, 13.151], [-10.18, -4.769, 13.181], [-2.787, 4.863, 13.255], [-6.468, -1.577, 13.062], [-4.474, -0.002, 13.03], [-11.929, 0.049, 13.416], [-5.215, 3.851, 13.445], [-8.814, -2.481, 13.043], [-1.425, 2.537, 13.291], [-8.917, 2.485, 12.916], [-7.692, 4.181, 14.307], [-10.956, -2.13, 14.345], [-3.685, 1.931, 14.518], [-11.066, 2.318, 14.319], [-10.5, -0.38, 16.201], [-13.146, 0.336, 15.855], [-15.807, 1.41, 15.778], [-17.426, -3.391, 16.181], [-18.568, 2.231, 16.677], [-20.207, -2.391, 16.422], [-22.878, -1.412, 15.504], [-13.562, 3.03, 16.264], [-16.572, 4.059, 16.161], [-15.379, -1.48, 15.882], [-20.563, 0.244, 15.625], [-17.917, -0.444, 16.141], [-19.579, -5.006, 15.491], [-11.108, 2.276, 16.705], [-15.336, 2.85, 18.433], [-14.265, -2.662, 18.59], [-16.896, -1.776, 18.484], [-22.193, 0.13, 18.158], [-19.562, -0.736, 18.488], [-9.929, 1.014, 18.612], [-12.726, 1.858, 18.654], [-13.152, 4.668, 18.451], [-12.131, -0.823, 18.458], [-14.796, 0.068, 18.332], [-20.191, 1.95, 18.651], [-17.336, 0.951, 18.565], [-19.021, -3.567, 18.567], [-21.706, -2.605, 18.636], [-14.791, 4.356, 20.837], [-13.73, -1.161, 20.837], [-16.384, -0.241, 20.837], [-17.976, -4.838, 20.837], [-19.038, 0.678, 20.837], [-20.63, -3.919, 20.837], [-12.137, 3.436, 20.837], [-12.668, 6.195, 20.837], [-11.606, 0.678, 20.837], [-14.26, 1.598, 20.837], [-15.853, -3.0, 20.837], [-16.915, 2.517, 20.837], [-18.507, -2.08, 20.837], [-21.161, -1.161, 20.837], [-10.56, -0.592, 23.145], [-13.214, 0.327, 23.145], [-15.868, 1.246, 23.145], [-17.461, -3.351, 23.145], [-18.523, 2.166, 23.145], [-20.115, -2.431, 23.145], [-22.769, -1.512, 23.145], [-13.745, 3.085, 23.145], [-16.399, 4.005, 23.145], [-15.338, -1.512, 23.145], [-20.646, 0.327, 23.145], [-17.992, -0.592, 23.145], [-19.584, -5.19, 23.145], [-11.091, 2.166, 23.145]]}, "run_times": ["search of a film's placings with PET-MAD (120 atoms): 74 s on 16 vCPUs (AMD EPYC).", "r²SCAN+rVV10 relaxation of a slab, 5 runs (56 to 120 atoms): 61 to 316 s each on 16 vCPUs (AMD EPYC, Intel Xeon)."]}